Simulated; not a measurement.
{"step": "Ru(Cp)* → Ru(cyclo[CCHCHCHCH])* + H*", "covered_by": "O*, 4 in the cell, or 3.9 a nm²", "abbreviations": {"Cp": "cyclopentadienyl, C5H5"}, "face": "Ru(0001)", "about": "Part of a network of reactions for the thermal atomic layer deposition of Ru on itself. The slab was cut from the crystal at rev-vdW-DF2's lattice (a = 2.711, c = 4.276 Å), and is 6.4 Å thick, with its lowest 50% of atoms held. In rev-vdW-DF2's tests of this slab with Cl, CO and an adatom, a finer k-mesh than the energies' moved an energy of adsorption by up to 0.01 eV (0.5%), a wider cell (where the site was the same) by 0.01 eV (0.6%), and more held layers by 0.07 eV (3.3%), where the percentages are of those energies' mean size.", "method": "Plane-wave PAW DFT in our DFT code. rev-vdW-DF2 made the structures and vibrations, from starts that learned potentials proposed, and r²SCAN+rVV10, optB88-vdW and RPBE are single points on those structures. optB88-vdW is close kin to rev-vdW-DF2, so their agreement shows little. RPBE has no dispersion, so it binds large fragments too weakly, to the slab and to each other. A star marks what is adsorbed. Energies are electronic, with no zero-point energy unless they say so. PET-MAD ran with D3 dispersion. The slab is Ru64, with its lowest 32 atoms held, in a cell of 1.02 nm² by 25 Å, with a dipole correction. Its k-mesh is 2×2 shifted for structures and 3×3 shifted for energies, which are extrapolated from a Gaussian smearing of 0.2 eV. Each energy had a search for lower electronic states. rev-vdW-DF2's also tested for a magnet, and the other methods have spin only where it found one. In a bond or a structure the slab's atoms are marked (s) and the layer's (l), and z is from the slab's highest atom under the layer alone. Atoms count as bonded within 1.22 times the sum of their covalent radii plus 0.1 Å, and hollows of different stacking aren't told apart. Wavenumbers are with the slab held still, so by the reduced mass the stretch of a bond to one of its atoms is too low, by up to about half where that atom is much the lighter. The layer is held still too, so the stretch of a heavy atom's bond to one of its light atoms can be several times too low. The layer's copies are spectators, and whatever the equation names is added to them. Every structure has that same count, which stay whole on the slab but are arranged anew, and its energy is taken against the layer alone, as its own search arranged it, which needn't be the lowest way. What is added can squeeze the spectators into the rest of a small cell, which can cost more than on a wide face at this coverage. Only a metal atom that is added, bare or in a complex, may bond to spectators, and not if one of its ligands is their like. Any other bond to one counts as another species, and so as another step. Whether such a layer would form, or last at a process's temperature, isn't tested here. Each reactant and product is at its lowest found, in a cell of its own with the whole layer.", "the_layer_alone_in_rev-vdW-DF2": {"copies_by_their_bonds": {"O to 3 Ru": 4}}, "search": "The learned potential PET-MAD began 18 scans and 40 guesses with the bonds half made, tried tops in 64 further arrangements of the spectators, and refined the lowest. DFT tried 2 of its lowest paths, and a lower one may exist. Moves between sites, of the spectators too, are taken to be faster than the step.", "known_errors": ["Against 15 barriers of small molecules on Ru, Rh, Ir and NiAl, derived from measurements (three are those of functionals that match molecular beams, one of them RPBE), the mean absolute error was 0.41 eV (46% of the mean size) in rev-vdW-DF2, 0.50 (55%) in r²SCAN+rVV10, 0.35 (39%) in optB88-vdW and 0.16 (18%) in RPBE. On average rev-vdW-DF2 put the 7 from the gas 0.56 eV (77%) too low, the 5 splittings on the surface 0.29 eV (31%) too low and the 3 recombinations 0.28 eV (22%) too high. In rev-vdW-DF2, 29 differences between them of over 0.2 eV (0.87 on average) were 58% off, and 86% had the right sign. So rev-vdW-DF2 missed our pass mark (0.2 eV and 25%, with differences under 50% off and 85% right in sign). RPBE met it. Trends between faces are barely tested. No measured case had a halogen, a precursor or a large ligand, or was on Mo or a silicide.", "In all 26 whole reactions that were checked against tabulated enthalpies (of metal halides, carbonyls and RuO₄), all four methods put the way from the gaseous precursor to the film too far uphill, by a mean 1.6 to 1.9 eV a molecule (47% to 57% of the mean size). Their spread doesn't show this error, and how it's shared among the steps is unknown.", "That check is of clean faces. Among spectators only two values were checked, water's binding among O on Ru and CO's barrier to burning among O on Rh (with 0.44 of a layer, against the measured 0.5), and the mean absolute error was 0.18 eV (20% of the mean size) in rev-vdW-DF2, 0.33 (37%) in r²SCAN+rVV10, 0.18 (21%) in optB88-vdW and 0.27 (30%) in RPBE. These are too few for a pass.", "A lower arrangement may exist. A fragment that is no step's reactant has seldom had such a start.", "Of 161 random states and tops on covered faces, a search twice as long from another seed found one lower by over 0.1 eV for 29 (18%), by 1.12 eV at most, and only a higher one for 25. It found one for 1 of the 2 that had none.", "In 14 random cases with no spin in the narrower cells, VASP's r²SCAN+rVV10 gave the saddles' heights over their two ends within 0.008 eV of this program's on average (1.0% of their mean size), and 0.04 eV at worst."], "outcome": "The top is a saddle that was converged on DFT's forces, with a negative curvature along its mode. DFT relaxations from its two sides gave the structures before and after it. Those could stop at 0.05 eV/Å, so either may be a shelf and no true minimum.", "top_above_the_reactants_eV": {"covered": {"rev-vdW-DF2": 0.95, "r²SCAN+rVV10": 0.97, "optB88-vdW": 1.08, "RPBE": 1.33, "range": "0.38 eV, 35% of their mean size (0.13 eV without RPBE)"}, "clean": {"rev-vdW-DF2": 0.96, "r²SCAN+rVV10": 0.98, "optB88-vdW": 1.08, "RPBE": 1.27}}, "top_above_the_products_eV": {"covered": {"rev-vdW-DF2": 0.42, "r²SCAN+rVV10": 0.39, "optB88-vdW": 0.35, "RPBE": -0.01, "range": "0.43 eV, 147% of their mean size (0.07 eV without RPBE)"}, "clean": {"rev-vdW-DF2": 1.14, "r²SCAN+rVV10": 1.25, "optB88-vdW": 1.06, "RPBE": 0.7}}, "reaction_energy_eV": {"covered": {"rev-vdW-DF2": 0.53, "r²SCAN+rVV10": 0.58, "optB88-vdW": 0.72, "RPBE": 1.35, "range": "0.82 eV, 103% of their mean size (0.19 eV without RPBE)", "signs": "agree"}, "clean": {"rev-vdW-DF2": -0.18, "r²SCAN+rVV10": -0.27, "optB88-vdW": 0.02, "RPBE": 0.57}}, "rise_of_the_top_from_the_clean_face_eV": {"rev-vdW-DF2": 0.53, "r²SCAN+rVV10": 0.62, "optB88-vdW": 0.54, "RPBE": 0.59, "range": "0.09 eV, 16% of their mean size (0.09 eV without RPBE)", "signs": "agree"}, "rates": {"about": "By transition-state theory, at kT/h over the highest in free energy of the top and the two sides, with no tunnelling, diffusion or count of equivalent paths. Where two fragments meet, a constant is per site, and is to be multiplied by both coverages. The adsorbate's atoms vibrate harmonically on a rigid slab, with imaginary modes and those under 50 cm⁻¹ raised to that, which understates the entropy of what is loosely bound. They leave out the layer's own vibrations and the entropy of its arrangements.", "°C": [200, 300, 400], "forward": {"rev-vdW-DF2_zero_point_change_to_the_top_eV": -0.17, "rev-vdW-DF2_prefactor_over_the_top_at_300_°C_per_s": "4.5e+11", "log10_rate_constant_per_s": {"rev-vdW-DF2": [3.3, 4.8, 5.9], "r²SCAN+rVV10": [3.1, 4.6, 5.7], "optB88-vdW": [1.9, 3.6, 4.9], "RPBE": [-1.0, 1.3, 2.9], "range": [4.3, 3.5, 3.0], "range_without_RPBE": [1.4, 1.2, 1.0]}}, "backward": {"rev-vdW-DF2_zero_point_change_to_the_top_eV": 0.01, "rev-vdW-DF2_prefactor_over_the_top_at_300_°C_per_s": "1.6e+13", "log10_rate_constant_per_s": {"rev-vdW-DF2": [8.5, 9.4, 10.0], "r²SCAN+rVV10": [8.9, 9.7, 10.2], "optB88-vdW": [9.2, 10.0, 10.5], "RPBE": [13.0, 13.1, 13.1], "range": [4.5, 3.7, 3.1], "range_without_RPBE": [0.7, 0.6, 0.5]}}}, "in_rev-vdW-DF2": {"apart": {"Ru(Cp)*": "Ru to 3 Ru", "Ru(cyclo[CCHCHCHCH])*": "Ru to 3 Ru; C to 1 Ru (×4)", "H*": "H to 3 Ru"}, "along_the_path": {"before": {"eV_against_the_top_on_the_structures_mesh": -0.96, "parting_C8–H9_Å": 1.09, "bonded": "Ru to 3 Ru"}, "top": {"eV_against_the_top_on_the_structures_mesh": 0.0, "parting_C8–H9_Å": 1.57, "bonded": "Ru to 3 Ru; C to 1 Ru; H to 1 Ru"}, "after": {"eV_against_the_top_on_the_structures_mesh": -0.36, "parting_C8–H9_Å": 2.62, "bonded": "Ru to 3 Ru; C to 1 Ru; H to 3 Ru"}}, "at_the_top": {"bonds_to_the_slab_Å": {"Ru1–Ru(s)": [2.45, 2.57, 2.58], "C8–Ru(s)": [2.13], "H9–Ru(s)": [1.66]}, "own_bonds_Å": {"Ru1–C2": 2.25, "Ru1–C4": 2.25, "C2–C4": 1.42, "Ru1–C6": 2.23, "C4–C6": 1.43, "Ru1–C8": 2.23, "C6–C8": 1.46, "Ru1–C10": 2.23, "C2–C10": 1.43, "C8–C10": 1.46}, "bader_charge_e": -0.02, "bader_charges_e": {"Ru1": 0.26, "C2": -0.1, "C4": -0.1, "C6": -0.1, "C8": -0.2, "C10": -0.1}, "work_function_eV": {"the_layer_alone": 5.46, "with_it": 4.5}, "wavenumbers_cm-1": "755i 75 99 116 158 186 219 320 335 362 467 532 570 773 791 798 806 847 866 983 1013 1043 1083 1150 1257 1310 1362 1387 1807 3119 3121 3139 3153", "to_the_nearest_spectators_Å": ["H9–O(l) 2.95", "H9–O(l) 3.02", "H7–O(l) 3.91"], "structure_Å": "Ru1 0.00 0.00 1.86; C2 0.70 -0.82 3.85; H3 1.34 -0.25 4.52; C4 -0.73 -0.81 3.84; H5 -1.37 -0.24 4.50; C6 -1.17 -1.66 2.78; H7 -2.21 -1.90 2.56; C8 -0.01 -2.22 2.08; H9 0.00 -3.73 1.67; C10 1.14 -1.68 2.79; H11 2.18 -1.92 2.58; Ru(s) 1.44 -0.86 -0.08; Ru(s) -0.02 1.58 -0.01; Ru(s) -1.47 -0.85 -0.08; Ru(s) -0.03 -3.10 0.14; O(l) 2.72 -4.74 1.15; O(l) -2.82 -4.69 1.17; O(l) -5.42 -0.16 1.17"}}, "doubts": ["Some of these results are doubtful; see the notes after them."], "notes_on_the_results": {"doubts": ["Ru(cyclo[CCHCHCHCH])* has a ring that lies on the surface, and holds its Ru by only one carbon, so it's well on the way to splitting.", "Ru(cyclo[CCHCHCHCH])* on the clean face has a ring that lies on the slab, and holds its Ru by only one carbon, so it's well on the way to splitting."]}, "run_times": ["a search for a fragment's layers with the learned potential PET-MAD (82 atoms): 707 s on 16 vCPUs (AMD EPYC).", "anneals by molecular dynamics, and relaxations with a learned potential, and not DFT (68 atoms): 100 s on one shared H100.", "relaxations with a learned potential, and not DFT (68 atoms): 1 s on one shared H100.", "rev-vdW-DF2 relaxation of a slab in our DFT code, 4 runs (68 atoms): 27 to 46 s each on 16 vCPUs (AMD EPYC).", "rev-vdW-DF2 single point on a slab in our DFT code, with a search for lower electronic states, 4 runs (68 to 79 atoms): 25 to 281 s each on 16 vCPUs (AMD EPYC, Intel Xeon).", "a search for a fragment's poses with the learned potential PET-MAD (75 atoms): 239 s on 16 vCPUs (AMD EPYC).", "a search for a step's saddles with the learned potential PET-MAD, 2 runs (75 to 79 atoms): 305 to 1,116 s each on 16 vCPUs (AMD EPYC, Intel Xeon).", "a search for a fragment's poses among spectators with the learned potential PET-MAD (79 atoms): 371 s on 16 vCPUs (Intel Xeon).", "rev-vdW-DF2 search for a saddle and its ends in our DFT code, with the learned potential PET-MAD choosing the steps (79 atoms): 1,388 s on 16 vCPUs (Intel Xeon).", "r²SCAN+rVV10 single point on a slab in our DFT code, with a search for lower electronic states, 2 runs (68 to 79 atoms): 149 to 237 s each on 16 vCPUs (AMD EPYC, Intel Xeon).", "optB88-vdW single point on a slab in our DFT code, with a search for lower electronic states, 2 runs (68 to 79 atoms): 96 to 125 s each on 16 vCPUs (Intel Xeon).", "RPBE single point on a slab in our DFT code, with a search for lower electronic states, 2 runs (68 to 79 atoms): 50 to 60 s each on 16 vCPUs (Intel Xeon).", "rev-vdW-DF2 force constants of an adsorbate by finite differences in our DFT code, 2 runs (79 atoms): 560 to 868 s each on 16 vCPUs (AMD EPYC)."]}